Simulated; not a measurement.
{"formula": "K2(O2)Cl", "space_group": "I4/mmm", "property": "band gap", "method": {"name": "HSE06, without phonons or spin–orbit coupling", "program": "dft", "known_error": "We have no test on such magnets, and in our tests on 44 magnetic insulators of 3d metals HSE06 missed the measured gap by 0.7 eV on average."}, "notes": ["Whether the gap is direct is judged in the zone of the magnetic cell, which is twice as large as the crystal's primitive cell and folds its bands.", "The remaining notes are on the crystal's structure and ground state.", "r²SCAN can choose the wrong magnetic order, or give one to a crystal that really has none."], "caution": "The crystal's structure or ground state is in some doubt; see the notes after the results.", "values": {"band_gap_eV": 2.53, "gap_type": "direct", "least_direct_gap_eV": 2.53, "sizes_of_the_largest_moments_within_atomic_spheres_μB": {"O": 0.31}}, "structure": {"cell": {"a": 5.112, "c": 7.812}, "sites": [["K", "4d", 0, 0.5, 0.25], ["Cl", "2a", 0, 0, 0], ["O", "4e", 0, 0, 0.4146]], "relaxed_in": "r²SCAN", "starting_structure": "a calculated one from the Alexandria database"}, "ground_state": {"method": "r²SCAN", "program": "dft", "energy_above_hull_meV_per_atom": 43, "band_gap_eV": 0.77, "magnetic_order": "antiferromagnetic", "kind_of_order_is_decided_in_this_method": false}, "notes_on_the_results": {"notes": ["The remaining notes are on the crystal's structure and ground state.", "The magnetic order is undecided, since the lowest states are too close to rank with confidence.", "The pattern of the opposed spins is in doubt, since the order that was lowest in rougher runs seems to lack a change of structure by which the ground state gained. The gap depends on the order: in r²SCAN and on the same k-points, another state, with a net moment of 1.0 μB per formula unit, has a gap that is 0.23 eV narrower.", "In its magnetic order, a distortion strains the crystal by up to 1.5%, which is averaged out in the structure that is given."]}, "run_times": {"this_property": ["HSE06 single point with band energies (10 atoms, 32 k-points, bands at 1 k-point, spin-polarised): 13 s on 16 vCPUs (Intel Xeon)."]}}